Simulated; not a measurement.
{"formula": "GaAl4Sb5", "space_group": "Imm2", "property": "point defect", "of": {"defect": "Mg on Al's site", "site": ["Al", "4d", 0, 0.1996, 0.0005]}, "method": {"name": "r²SCAN+rVV10 supercell at one k-point, searched from several starting structures in PBEsol, corrected for its size, and set against HSE06's band edges", "program": "VASP 6.6.1, with our DFT code for the band edges and the permittivity, and pydefect 0.10.1 for the correction", "known_error": "Twenty-four acceptors' levels were 0.26 eV from measured ones on average, and mostly too deep; formation energies were 0.5 eV off for Schottky and Frenkel pairs, nearly all in halides, and a like calculation of neutral oxygen vacancies was 0.8 eV off."}, "notes": ["Charges from +1 to −1 were calculated, in a supercell of 50 atoms whose images lie 10.7 Å apart. There, at one mean-value k-point, away from Γ, VASP relaxed seven defect structures with PBEsol, and then, with r²SCAN+rVV10, the best at each charge that the defect held. A relaxation stops, often at its first step in the second functional, once it is predicted to gain under 4 meV more in the first or 8 meV in the second, and that gain is counted. One that runs out of steps may have up to 50 meV left. The size correction (after Kumagai and Oba) uses a static permittivity of 12.2 to 12.3 by axis. Of two sites it is on the one that is lowest at a charge of −1, by 0.03 eV in PBEsol. Its other charges were started only there, and on another site its levels may differ.", "Only the nearest neighbours are listed, so longer bonds may be left out.", "The remaining notes are on the crystal's structure and ground state.", "The gap in r²SCAN+rVV10 is typically 20 to 30% too narrow, by our tests.", "With spin–orbit coupling a gap in r²SCAN+rVV10 is usually too narrow, so it needn't be nearer the real one than the gap without."], "structure": {"cell": {"a": 4.35, "b": 21.729, "c": 6.142}, "sites": [["Ga", "2a", 0, 0, 0], ["Al", "4d", 0, 0.1996, 0.0005], ["Al", "4d", 0, 0.4004, 0.0001], ["Sb", "2b", 0, 0.5, 0.7476], ["Sb", "4d", 0, 0.0994, 0.7503], ["Sb", "4d", 0, 0.2999, 0.7506]], "relaxed_in": "r²SCAN+rVV10", "starting_structure": "a calculated one from the Materials Project"}, "values": {"host_band_gap_eV": 1.6, "stable_charges": [0, -1], "transition_levels": [{"charges": "0/-1", "above_valence_band_eV": 0.03, "below_conduction_band_eV": 1.57, "kind": "shallow acceptor"}], "formation_energy_with_fermi_level_at_valence_band_top_eV": {"0": 0.94, "-1": 0.97}, "formation_energy_with_fermi_level_in_mid_gap_eV": 0.17, "growth_for_these_energies": {"favours_the_defect": "most", "chemical_potentials_from_elements_at_0_K_eV": {"Mg": -0.82, "Al": -0.47}, "in_equilibrium_with": ["elemental Sb", "solid GaSb from the Materials Project", "solid Mg₃Sb₂ from the Materials Project"]}}, "ground_state": {"method": "r²SCAN+rVV10", "program": "our DFT code", "energy_above_hull_meV_per_atom": 1, "magnetic_order": "none"}, "notes_on_the_results": {"notes": ["Aligned by the mean electrostatic potential, HSE06's valence-band top lies 0.19 eV below r²SCAN+rVV10's, and its conduction-band bottom 0.15 eV above r²SCAN+rVV10's, whose gap is 1.26 eV with the supercell's settings. These values leave out spin–orbit coupling, which narrows the ground state's gap by 0.22 eV. Unless it is said below, a deep level stays put while those edges move, so its depth changes by that edge's shift.", "The level (0/−1) is shallow: no deeper state of its hole was found by a search that began in PBEsol, and a hydrogen-like model with a calculated band mass of 0.33 free-electron masses binds it by roughly 0.031 eV.", "At a charge of −1, it has 4 Sb at 2.75 Å, where Al had 4 Sb at 2.66 Å.", "These energies put the crystal 1 meV per atom above its competing phases of other formulas, which is within the functional's error, so it is taken as level with them, which narrows the chemical potentials' range or fixes them.", "With the Fermi level less than 0.63 eV below the conduction-band bottom its energy is below zero, so it would form until it had pushed the Fermi level back."]}, "run_times": {"this_property": ["Our DFT code, r²SCAN single point, 2 runs (10 atoms): 7 s (36 k-points) and 18 s (200 k-points) on 4 vCPUs (Intel Xeon).", "Our DFT code, r²SCAN single point with band energies, 4 runs (10 atoms): from 9 s (36 k-points, bands at 10 k-points) to 20 s (36 k-points, bands at 62 k-points) on 4 vCPUs, summing to 60 s.", "Our DFT code, HSE06 single point with band energies (10 atoms, 64 k-points, bands at 3 k-points): 2.0 min on 16 vCPUs (AMD EPYC).", "Our DFT code, r²SCAN DFPT Γ-point phonons, permittivity and Born charges with their ground state (10 atoms, 64 k-points, 432-point k-mesh for the density and further k-points of its own for the field's response): 2.0 min on 16 vCPUs (AMD EPYC).", "pydefect, finite-size charge corrections, 6 runs: 2 s each on 4 vCPUs (Intel Xeon), summing to 12 s.", "Its runs, timed or not, include those on the perfect crystal, and any on an element, but not those behind its hull of competing phases."]}}